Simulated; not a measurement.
{"formula": "Fe2OF3", "space_group": "Pmn2_1", "property": "a calculation that gave no result", "of": {"calculation": "magnetocrystalline anisotropy", "settings": {"functional": "r2SCAN", "self-consistent": false}}, "method": {"name": "magnetocrystalline anisotropy, for the crystal as relaxed in r²SCAN+U (U = 2.5 eV on Fe)", "program": "dft"}, "notes": ["The remaining notes are on the crystal's structure and ground state.", "In our tests on five chlorides and bromides, the gap in r²SCAN with a U was up to 1.5 eV too narrow. We have tested no fluoride, whose gap may be several eV too narrow.", "r²SCAN+U can choose the wrong magnetic order, or give one to a crystal that really has none."], "caution": "The crystal's structure or ground state is in some doubt; see the notes after the results.", "structure": {"cell": {"a": 3.117, "b": 9.453, "c": 4.742}, "sites": [["Fe", "2a", 0, 0.1307, 0], ["Fe", "2a", 0, 0.6403, 0.0568], ["O", "2a", 0, 0.2819, 0.7113], ["F", "2a", 0, 0.4742, 0.3235], ["F", "2a", 0, 0.7626, 0.7217], ["F", "2a", 0, 0.9841, 0.3059]], "relaxed_in": "r²SCAN+U (U = 2.5 eV on Fe)", "starting_structure": "a calculated one from the Alexandria database"}, "ground_state": {"method": "r²SCAN+U", "program": "dft", "energy_above_hull_meV_per_atom": 32, "magnetic_order": "antiferromagnetic"}, "notes_on_the_results": {"notes": ["The anisotropy is not settled, since the spins' response to spin–orbit coupling comes out unstable. An unstable response may be the method's fault, or the calculated collinear order may be no minimum.", "The remaining notes are on the crystal's structure and ground state.", "In its magnetic order, a distortion strains the crystal by up to 0.5% and shifts atoms by up to 0.04 Å, which is averaged out in the structure that is given."]}, "run_times": {"this_calculation": ["r²SCAN single point with force-theorem magnetic anisotropy, stopped by an error, 3 runs (24 atoms, 32 k-points, spin-polarised): 2.0 to 4.3 min each on 16 vCPUs (Intel Xeon), summing to 8.9 min."]}}